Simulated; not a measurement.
{"formula": "C15H11NO2", "space_group": "P-1", "property": "effective masses", "method": {"name": "r²SCAN+rVV10 without spin–orbit coupling or phonons, as the bare bands' conductivity masses, averaged over each edge's carriers at 300 K", "program": "The DFT code and BoltzTraP2 26.3.1"}, "notes": ["A carrier's mass is the harmonic mean over directions.", "The distance to the next band is the least at one k-point, among the states within 0.1 eV of the edge.", "Values are capped at 50 mₑ. A heavier mass is only rough, and the interpolation's noise can make it far too light.", "Coordinates of k are in the reciprocal axes of the conventional cell.", "The remaining notes are on the crystal's structure and ground state.", "In a crystal of molecules, the gap in r²SCAN+rVV10 was typically 35 to 45% narrower than by G₀W₀ in our tests."], "caution": "Some of these results are doubtful; see the notes after them.", "structure": {"cell": {"a": 7.002, "b": 8.33, "c": 10.015, "alpha": 100.13, "beta": 97.53, "gamma": 105.98}, "sites": [["C", "2i", 0.0264, 0.0635, 0.2856], ["C", "2i", 0.0685, 0.7424, 0.4922], ["C", "2i", 0.1165, 0.3162, 0.4684], ["C", "2i", 0.1582, 0.9959, 0.6739], ["C", "2i", 0.1652, 0.2196, 0.3567], ["C", "2i", 0.1946, 0.4839, 0.8738], ["C", "2i", 0.1993, 0.6446, 0.8481], ["C", "2i", 0.2063, 0.899, 0.563], ["C", "2i", 0.2556, 0.4766, 0.0088], ["C", "2i", 0.263, 0.791, 0.9549], ["C", "2i", 0.2669, 0.3286, 0.0693], ["C", "2i", 0.3205, 0.6229, 0.1153], ["C", "2i", 0.3254, 0.7818, 0.0909], ["C", "2i", 0.3612, 0.289, 0.3096], ["C", "2i", 0.3756, 0.5716, 0.246], ["H", "2i", 0.0602, 0.9894, 0.1965], ["H", "2i", 0.1072, 0.6664, 0.4067], ["H", "2i", 0.145, 0.3695, 0.7913], ["H", "2i", 0.1525, 0.6567, 0.7437], ["H", "2i", 0.2241, 0.438, 0.5236], ["H", "2i", 0.2648, 0.1179, 0.7294], ["H", "2i", 0.2626, 0.9134, 0.9326], ["H", "2i", 0.3498, 0.9452, 0.531], ["H", "2i", 0.3764, 0.8952, 0.1743], ["H", "2i", 0.4122, 0.1859, 0.2582], ["H", "2i", 0.4786, 0.3678, 0.3971], ["O", "2i", 0.2257, 0.1789, 0.0128], ["O", "2i", 0.4404, 0.6604, 0.3618], ["N", "2i", 0.3389, 0.3949, 0.2108]], "relaxed_in": "r²SCAN+rVV10", "starting_structure": "a measured one from the Crystallography Open Database"}, "values": {"electron_mass_mₑ": 14, "electron_masses_by_direction_mₑ": {"at 3° from b": 5.1, "at 10° from the normal to the bc plane": 49, "at 2° from the normal to the ab plane": "over 50"}, "electron_density_of_states_mass_mₑ": 14, "effective_density_of_conduction_states_at_300_K_per_cm3": 1.3e+21, "conduction_bottom_at": "near k = (0.25, −0.55, 0.03)", "distance_to_the_next_conduction_band_eV": 0.02, "hole_mass_mₑ": 8.9, "hole_masses_by_direction_mₑ": {"at 14° from [01−1]": 3.5, "at 3° from [011]": 21, "normal to the bc plane": "over 50"}, "hole_density_of_states_mass_mₑ": 11, "effective_density_of_valence_states_at_300_K_per_cm3": 8.8e+20, "valence_top_at": "zone-boundary point k = (−0.5, 0.5, 0.5)", "distance_to_the_next_valence_band_eV": 0.09}, "ground_state": {"method": "r²SCAN+rVV10", "program": "dft", "energy_above_hull_meV_per_atom": 185, "magnetic_order": "none"}, "notes_on_the_results": {"notes": ["The conduction band comes within 0.02 eV of its bottom at a point near k = (0.24, −0.55, 0.47) too.", "Electrons, whose edge lies at a point near k = (0.25, −0.55, 0.03): 5.13 mₑ at 3° from b, 49.3 at 10° from the normal to the bc plane and 460 at 2° from the normal to the ab plane, with a harmonic mean of 13.8. Their band comes within 0.02 eV of that edge at a point near k = (0.24, −0.55, 0.47), where the gap counts as direct. Their density-of-states mass, with all bands and valleys, is 13.6 mₑ. At the edge's own wavevector, the next band lies 0.13 eV higher. Among the states within 0.1 eV of the edge, that vertical distance falls to about 0.02 eV.", "The valence band comes within 0.02 eV of its top at a point near k = (0.24, −0.55, 0.47) too.", "Holes, whose edge lies at the zone-boundary point k = (−0.5, 0.5, 0.5): 3.53 mₑ at 14° from [01−1], 20.8 at 3° from [011] and 180 normal to the bc plane, with a harmonic mean of 8.91. Their band comes within 0.02 eV of that edge at a point near k = (0.24, −0.55, 0.47), where the gap counts as direct. Their density-of-states mass, with all bands and valleys, is 10.7 mₑ. At the edge's own wavevector, the next band lies 0.13 eV lower. Among the states within 0.1 eV of the edge, that vertical distance falls to about 0.09 eV.", "HSE06 puts the conduction bottom at zone-boundary point k = (−0.5, 0.5, 0.5), so the electrons' masses may differ from these."], "on_the_method": {"known_error": "We have no test on crystals of molecules or on bands as narrow as its electrons' and holes', whose masses depend strongly on the functional, and whose real carriers often hop as small polarons."}}, "run_times": {"this_property": ["r²SCAN+rVV10 single point with band energies, 6 runs (58 atoms, 24 k-points): from 7 s (bands at 2 k-points) to 45 s (bands at 320 k-points) on 16 vCPUs, summing to 2.9 min.", "BoltzTraP2, band interpolation and Boltzmann transport (58 atoms, 5 bands, 409 irreducible k-points): 6 s on 4 vCPUs (Intel Xeon).", "Together these used 47 vCPU-minutes."]}}